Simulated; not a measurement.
{"series": "Adatoms on two layers of pseudomorphic Rh on Ir(111)", "what_changes": "the adatom", "about": "These values are gathered from the members' own records, and the series may have further members that aren't given here. A pair of members is compared in the methods that have both. The methods disagree on it if two put it in opposite orders, each by more than any stated margin, and it's otherwise too close to tell if one is within that margin. Signs are counted likewise. A percentage is null where the mean size is within the margin. Agreement between methods doesn't show that they're right.", "quantities": [{"quantity": "barrier for hopping, in the easiest direction, in eV", "methods_and_checks": ["Plane-wave PAW in the DFT code. Sites and paths were searched on a learned potential that was corrected to each member's first method, and were converged in every semilocal one, while any hybrid's values are single points. A barrier for hopping is the highest saddle on the lowest route that was found from the adatom's lowest site to a copy of it, less that site's energy. On flat faces, mostly of metals, r²SCAN+rVV10's barriers have a median error of 26% against 87 measurements, which misses our mark of 20%. No strained, capped, alloyed or partly covered metal was among them."], "members": [{"member": "Co", "note": "Its own record lists a doubt.", "PBEsol": 0.288, "r²SCAN+rVV10": 0.181, "RPBE": 0.223}, {"member": "Cu", "note": "Its own record lists a doubt.", "PBEsol": 0.12, "r²SCAN+rVV10": 0.125, "RPBE": 0.101}, {"member": "Mo", "note": "Its own record lists a doubt.", "PBEsol": 0.52, "r²SCAN+rVV10": 0.511, "RPBE": 0.486}, {"member": "Ru", "note": "Its own record lists a doubt.", "PBEsol": 0.391, "r²SCAN+rVV10": 0.216, "RPBE": 0.263}, {"member": "Rh", "note": "Its own record lists a doubt.", "PBEsol": 0.258, "r²SCAN+rVV10": 0.236, "RPBE": 0.209}, {"member": "W", "note": "Its own record lists a doubt.", "PBEsol": 0.53, "r²SCAN+rVV10": 0.525, "RPBE": 0.499}, {"member": "Ir", "note": "Its own record lists a doubt.", "PBEsol": 0.375, "r²SCAN+rVV10": 0.29, "RPBE": 0.313}], "agreement": {"margin": 0.02, "all methods": {"on_each_member's_sign": {"agree": 7, "disagree": 0}, "on_each_pair's_order": {"agree": 17, "disagree": 1, "too_close_to_tell": 3}}, "r²SCAN+rVV10 against PBEsol": {"on_each_member's_sign": {"agree": 7, "disagree": 0}, "on_each_pair's_order": {"agree": 17, "disagree": 1, "too_close_to_tell": 3}, "mean_difference": -0.0569, "mean_absolute_difference_as_percent_of_the_mean_size": 16.4, "mean_absolute_difference_in_changes_between_members_as_percent_of_their_mean_size": 44.2}, "RPBE against PBEsol": {"on_each_member's_sign": {"agree": 7, "disagree": 0}, "on_each_pair's_order": {"agree": 18, "disagree": 0, "too_close_to_tell": 3}, "mean_difference": -0.0554, "mean_absolute_difference_as_percent_of_the_mean_size": 15.6, "mean_absolute_difference_in_changes_between_members_as_percent_of_their_mean_size": 22.8}}}, {"quantity": "adsorption energy, in eV", "methods_and_checks": ["Plane-wave PAW in the DFT code. Sites and paths were searched on a learned potential that was corrected to each member's first method, and were converged in every semilocal one, while any hybrid's values are single points. An adsorption energy is from the clean slab and the free atom, and is negative where the atom binds. Against 26 measured adsorption energies of metal atoms, nearly all on metals, r²SCAN+rVV10's median error is 26% (0.53 eV; always guessing the measured median gives 15%), and it binds too strongly in 21. That misses our mark of 10%."], "members": [{"member": "Co", "note": "Its own record lists a doubt.", "PBEsol": -4.647, "r²SCAN+rVV10": -3.973, "RPBE": -3.392}, {"member": "Cu", "note": "Its own record lists a doubt.", "PBEsol": -3.478, "r²SCAN+rVV10": -3.504, "RPBE": -2.626}, {"member": "Mo", "note": "Its own record lists a doubt.", "PBEsol": -6.114, "r²SCAN+rVV10": -4.965, "RPBE": -4.712}, {"member": "Ru", "note": "Its own record lists a doubt.", "PBEsol": -5.703, "r²SCAN+rVV10": -4.831, "RPBE": -4.216}, {"member": "Rh", "note": "Its own record lists a doubt.", "PBEsol": -5.132, "r²SCAN+rVV10": -4.387, "RPBE": -3.788}, {"member": "W", "note": "Its own record lists a doubt.", "PBEsol": -7.733, "r²SCAN+rVV10": -6.823, "RPBE": -6.295}, {"member": "Ir", "note": "Its own record lists a doubt.", "PBEsol": -6.162, "r²SCAN+rVV10": -5.44, "RPBE": -4.687}], "agreement": {"margin": 0.02, "all methods": {"on_each_member's_sign": {"agree": 7, "disagree": 0}, "on_each_pair's_order": {"agree": 20, "disagree": 1}}, "r²SCAN+rVV10 against PBEsol": {"on_each_member's_sign": {"agree": 7, "disagree": 0}, "on_each_pair's_order": {"agree": 21, "disagree": 0}, "mean_difference": 0.721, "mean_absolute_difference_as_percent_of_the_mean_size": 13.1, "mean_absolute_difference_in_changes_between_members_as_percent_of_their_mean_size": 24.7}, "RPBE against PBEsol": {"on_each_member's_sign": {"agree": 7, "disagree": 0}, "on_each_pair's_order": {"agree": 20, "disagree": 1}, "mean_difference": 1.32, "mean_absolute_difference_as_percent_of_the_mean_size": 23.7, "mean_absolute_difference_in_changes_between_members_as_percent_of_their_mean_size": 14.5}}}]}